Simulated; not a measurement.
{"formula": "Nb2WSe2S4", "space_group": "Cm", "property": "magnetic moments under pressure", "method": {"name": "r²SCAN+rVV10, from cells of slightly less and more volume with the shape and atoms relaxed, at 0 K", "program": "dft", "known_error": "In our tests of r²SCAN on three strongly magnetic metals, the net moment's fall with pressure was within 12% of the measured one in two of them, but three times too small in YFe₂, and in 29 crystals whose d ln m/d ln V was 1 or more, another meta-GGA found no magnetic order in half, and typically differed by a factor of two in the rest."}, "notes": ["Its molecules, chains or layers are only weakly bound to one another, so the modulus, and any slope per GPa, is rough.", "The values leave out spin–orbit coupling."], "caution": "The crystal's structure or ground state is in some doubt; see the notes after the results.", "values": {"log_moment_slope_with_log_volume": 0.73, "hydrostatic_bulk_modulus_GPa": 39.6}, "structure": {"cell": {"a": 5.767, "b": 3.326, "c": 18.874, "beta": 95.89}, "sites": [["Nb", "2a", 0, 0, 0], ["Nb", "2a", 0.4365, 0, 0.3289], ["W", "2a", 0.2175, 0, 0.6629], ["Se", "2a", 0.8547, 0, 0.5748], ["Se", "2a", 0.9138, 0, 0.7509], ["S", "2a", 0.0767, 0, 0.2457], ["S", "2a", 0.1324, 0, 0.4122], ["S", "2a", 0.3041, 0, 0.9166], ["S", "2a", 0.3598, 0, 0.0831]], "relaxed_in": "r²SCAN+rVV10", "starting_structure": "a calculated one from the Alexandria database"}, "ground_state": {"method": "r²SCAN+rVV10", "program": "dft", "energy_above_hull_meV_per_atom": 34, "magnetic_order": "antiferromagnetic"}, "notes_on_the_results": {"notes": ["With 2% less and more volume (steps of 0.02 in ln V), and the shape and atoms relaxed, in the same magnetic order, the pressure changes by +0.89 and −0.70 GPa, which is a bulk modulus of 39.6 GPa. Each 1% of volume changes a by 0.13%, b by 0.13% and c by 0.73%, and the angles too.", "The integral of the spin density's size, which is 0.15 μB per atom, changes by −1.58% when squeezed and by +1.34% when stretched, so d ln m/d ln V is 0.73.", "The remaining notes are on the crystal's structure and ground state.", "The crystal's structure is within 0.1 Å of space group R3m.", "The crystal's relaxation began in space group P3m1 with 9 atoms in the primitive cell, and didn't keep that symmetry.", "DFT often gives a metal weak moments that the real one lacks, so this one's may not be real.", "The pattern of the opposed spins is in doubt, since the order that was lowest in rougher runs seems to lack a change of structure by which the ground state gained."]}, "run_times": {"this_property": ["r²SCAN+rVV10 relaxation in a fixed cell, 9 runs (36 atoms, 160 k-points, spin-polarised): from 4.8 min (3 steps) to 11 min (4 steps) on 16 vCPUs (Intel Xeon), summing to 73 min."]}}